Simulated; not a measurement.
{"formula": "Tl2AgCaBr5", "space_group": "Cmc2_1", "property": "refractive index and optical absorption", "method": {"name": "r²SCAN+rVV10 by independent particles, moved to HSE06's gap, without excitons, local fields, phonons or spin–orbit coupling", "program": "dft", "known_error": "In our tests on 54 crystals with direct gaps over 1.2 eV, it missed the refractive index measured below the gap by 3% on average, while Abbe numbers were about a quarter too high, and absorption near the edge was often only half the measured."}, "notes": ["If p, d or f levels of Tl form a band edge, spin–orbit coupling mixes them, which can shrink the spread between polarisations.", "The onsets share the error of HSE06's gap. In our tests on ten halides of Tl or Pb, HSE06 without spin–orbit coupling missed the measured gap by 0.3 eV on average, either way.", "In our tests on five halides of Tl or Pb, HSE06's gap with the coupling was 0.4 to 1.0 eV narrower than the measured one.", "Coordinates of k are in the reciprocal axes of the conventional cell.", "The remaining notes are on the crystal's structure and ground state.", "r²SCAN+rVV10 puts Cu's and Ag's filled d levels too high, so such a compound's gap is typically 1 to 2 eV too narrow, and can close.", "With spin–orbit coupling a gap in r²SCAN+rVV10 is usually too narrow, so it needn't be nearer the real one than the gap without."], "caution": "Some of these results are doubtful; see the notes after them.", "structure": {"cell": {"a": 4.324, "b": 18.632, "c": 13.75}, "sites": [["Tl", "4a", 0, 0.1091, 0], ["Tl", "4a", 0, 0.1299, 0.3728], ["Ag", "4a", 0, 0.4765, 0.2381], ["Ca", "4a", 0, 0.2049, 0.6732], ["Br", "4a", 0, 0.052, 0.6342], ["Br", "4a", 0, 0.287, 0.0316], ["Br", "4a", 0, 0.3089, 0.3143], ["Br", "4a", 0, 0.3597, 0.6833], ["Br", "4a", 0, 0.4932, 0.9216]], "relaxed_in": "r²SCAN+rVV10", "starting_structure": "a calculated one from the Alexandria database"}, "values": {"refractive_index_at_long_wavelengths": 2.07, "electronic_permittivity": 4.28, "refractive_index_at_589_nm": 2.15, "refractive_index_at_589_nm_by_polarisation": {"along a": 2.16, "along b": 2.15, "along c": 2.13}, "birefringence_at_long_wavelengths": 0.024, "birefringence_at_589_nm": 0.03, "abbe_number": 19, "onset_of_direct_absorption_at_1_per_μm_eV": 3.87, "onset_above_band_gap_eV": 0.28, "onset_of_direct_absorption_at_10_per_μm_eV": 4.32, "direct_absorption_at_589_nm_per_μm": 0, "efficiency_of_an_ideal_solar_cell_0.5_μm_thick_by_direct_absorption_percent": 0.2}, "ground_state": {"method": "r²SCAN+rVV10", "program": "dft", "energy_above_hull_meV_per_atom": 13, "magnetic_order": "none"}, "notes_on_the_results": {"notes": ["Every transition is moved up by 0.52 eV, which makes the least direct gap 3.76 eV, as in HSE06. The band gap in HSE06 is 3.58 eV, and without phonons nothing is absorbed between the two.", "The transition across r²SCAN+rVV10's least direct gap, at the zone-boundary point k = (0, 1, 0), is allowed: its Kane energy 2|p|²/m is 1.94 eV, as a mean over polarisations (3.3 along a, 0.00 along b and 2.6 along c). That is summed over the 2 transitions within about 0.03 eV of the lowest.", "Some polarisation reaches 1 per μm at 3.79 eV, and at 4.15 eV all of them do, a spread of 0.36 eV. By axis, it is first reached at 3.79 eV along a, 4.15 eV along b and 3.85 eV along c.", "Up to 11 eV, the mean ε₂, smoothed by 0.1 eV, has a peak of 7.4 at 6.2 eV.", "Spin–orbit coupling, which is left out, narrows the least direct gap by 0.23 eV, and may move the onsets by as much.", "The remaining notes are on the crystal's structure and ground state.", "The crystal's relaxation moved far from the starting structure."]}, "run_times": {"this_property": ["HSE06 single point with band energies (18 atoms, 10 k-points, bands at 6 k-points): 29 s on 16 vCPUs (AMD EPYC).", "r²SCAN+rVV10 single point with independent-particle optics (18 atoms, 40 k-points, 20-point k-mesh for the optics, 197 bands, k·p interpolation between the k-points): 4.8 min on 4 vCPUs (Intel Xeon).", "r²SCAN+rVV10 single point with independent-particle optics (18 atoms, 40 k-points, 1 k-point for the optics, 51 empty bands): 2.0 min on 4 vCPUs (Intel Xeon).", "Together these used 35 vCPU-minutes."]}}